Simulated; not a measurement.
{"formula": "Sc5Ti3N8", "space_group": "R-3m", "property": "orbital make-up of the electronic states", "method": {"name": "r²SCAN, with Löwdin's projections of the states", "program": "our DFT code", "known_error": "In our tests on 61 crystals, our DFT code and VASP agreed within 0.05 eV on a centre and 1 point on a share nine times in ten, but another choice of orbitals often changes a share by 10 to 60% of itself, and typically moves a centre by 0.1 eV, or by 0.3 for an early metal's d and 0.7 for a metal's p."}, "notes": ["Our DFT code projects the states on free atoms' orbitals, made orthogonal by Löwdin's method, and our own script averages over energy, so counts and shares are approximate.", "A shell's centre is the mean energy of the middle 80% of its filled states, over all its element's atoms, and its marks are the means around their 10% and 90% points. Its count includes its share of the bonds, so a formally empty shell has one too.", "What a shell has below the lowest energy that is counted, as in the 2s bands of N, O and F, is left out, so its count can be short.", "Energies are from the Fermi level, and states are counted down to −12 eV. A shell may have gaps between its marks, so its centre is a mean and needn't be a level. Weight in a distant band can pull a mark far out, and the centre too.", "Densities of states are of both spins, and are converged to about 5%, except beside narrow peaks and in dips. Those at the Fermi level are averaged over about 0.1 eV, so beside a steep edge they take in its tail.", "The rest of the states lies in shells that aren't named, such as most elements' outer s, or in no orbital, as between the atoms. Most metals' empty p shells aren't projected on, so their neighbours' counts and shares take in part of that weight.", "The d shell of Sc is wide enough to take in part of the neighbours' states, so its weight in the filled states and at the Fermi level can be too high."], "values": {"filled_shells": {"Sc 3d": {"electrons_per_atom": 1.5, "centre_eV": -4.14, "lower_mark_eV": -6.0, "upper_mark_eV": -1.3}, "Ti 3d": {"electrons_per_atom": 2.3, "centre_eV": -3.98, "lower_mark_eV": -5.9, "upper_mark_eV": -0.5}, "N 2p": {"electrons_per_atom": 4.2, "centre_eV": -4.48, "lower_mark_eV": -6.0, "upper_mark_eV": -3.0}}, "states_at_the_fermi_level_per_eV_per_atom": 0.27, "mean_states_per_eV_per_atom_in_ranges_from_the_fermi_level": {"−1.5 to 0 eV": 0.12, "−0.3 to 0 eV": 0.22, "0 to 0.3 eV": 0.3, "0 to 1.5 eV": 0.43}, "shares_at_the_fermi_level_percent": {"Ti 3d": 55, "Sc 3d": 28, "N 2p": 15, "the rest": 2}, "states_at_the_fermi_level_per_eV_per_atom_of_its_element": {"Sc 3d": 0.24, "Ti 3d": 0.8, "N 2p": 0.081}}, "structure": {"cell": {"a": 6.193, "c": 15.229}, "sites": [["Sc", "3a", 0, 0, 0], ["Sc", "3b", 0, 0, 0.5], ["Sc", "9d", 0.5, 0, 0.5], ["Ti", "9e", 0.5, 0, 0], ["N", "6c", 0, 0, 0.2545], ["N", "18h", 0.1632, 0.8368, 0.5868]], "relaxed_in": "r²SCAN", "starting_structure": "a calculated one from the Alexandria database"}, "ground_state": {"method": "r²SCAN", "program": "our DFT code", "energy_above_hull_meV_per_atom": 4, "magnetic_order": "none"}, "notes_on_the_results": {"notes": ["Within 1.5 eV of the Fermi level the density of states, per eV and atom and averaged over about 0.1 eV, is highest (0.53) at +0.90 eV. Within 1.5 eV of the Fermi level it is lowest (0.032) at the lower end of that range."]}, "run_times": {"this_property": ["Our DFT code, r²SCAN single point with density of states (16 atoms, 7×7×7 k-mesh, 13×13×13 k-mesh for the density of states): 15 s on 16 vCPUs (AMD EPYC)."]}}